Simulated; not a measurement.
{"formula": "MgF2", "space_group": "Pbcn", "property": "point defect", "of": {"defect": "Zn on Mg's site"}, "method": {"name": "r²SCAN supercell at one k-point, searched from several starting structures in PBEsol, relaxed in VASP, given its energies by single points in our DFT code, corrected for its size, and set against HSE06's band edges", "program": "VASP 6.6.1 for the supercells' structures, with our DFT code for their energies, our DFT code for the band edges and the permittivity, and pydefect 0.10.1 for the correction", "known_error": "This sort of defect wasn't checked systematically, but donors' levels deeper than 0.1 eV were 0.4 eV from measured ones on average, and anion vacancies' 0.6 eV, and localised holes were up to 0.8 eV too deep; formation energies were 0.5 eV off for Schottky and Frenkel pairs, nearly all in halides, and a like calculation of neutral oxygen vacancies was 0.8 eV off. All those tests but the oxygen vacancies' had VASP's energies for the supercells, and not our DFT code's. The cells weren't relaxed again in our DFT code, which would usually change the energies only slightly. A capture's relaxation and emission peak are more sensitive to that."}, "notes": ["Charges from +2 to −2 were calculated, in a supercell of 96 atoms whose images lie 10.7 Å apart. There, at one mean-value k-point, away from Γ, VASP relaxed 14 defect structures with PBEsol, and then, with r²SCAN, the best at each charge that the defect held. A relaxation stops, often at its first step in the second functional, once it is predicted to gain under 4 meV more in the first or 8 meV in the second, and that gain is counted. One that runs out of steps may have up to 50 meV left. The size correction (after Kumagai and Oba) uses a static permittivity of 5.3 to 5.5 by axis.", "The remaining notes are on the crystal's structure and ground state.", "The gap of a halide in r²SCAN is typically 25 to 35% too narrow, by our tests."], "caution": "Some of these results are doubtful; see the notes after them.", "values": {"host_band_gap_eV": 9.66, "stable_charges": [1, 0, -2], "further_charges_may_be_stable": true, "transition_levels": [{"charges": "+1/0", "above_valence_band_eV": 2.31, "below_conduction_band_eV": 7.35, "kind": "hole localised at the defect"}, {"charges": "0/-2", "above_valence_band_eV": 9.46, "below_conduction_band_eV": 0.21}], "formation_energy_with_fermi_level_at_valence_band_top_eV": {"+1": -2.28, "0": 0.03, "-1": 9.54, "-2": 18.94}, "formation_energy_with_fermi_level_in_mid_gap_eV": 0.03, "growth_for_these_energies": {"favours_the_defect": "most", "chemical_potentials_from_elements_at_0_K_eV": {"Zn": 0.0, "Mg": -3.71}, "in_equilibrium_with": ["solid MgZn₂F₆ from Alexandria"]}, "unpaired_electrons": {"+1": 1, "0": 0, "-2": 0}, "capture_of_a_carrier": {"charge_before": 1, "captures": "electron", "zero_phonon_line_eV": 7.35, "relaxation_energy_eV": 1.88, "mean_phonon_energy_meV": 66, "huang_rhys_factor": 28.3, "classical_barrier_to_nonradiative_capture_eV": 3.98, "emission_peak_if_radiative_eV": 5.47, "emission_width_at_300_K_eV": 0.9}}, "structure": {"cell": {"a": 4.582, "b": 5.554, "c": 5.045}, "sites": [["Mg", "4c", 0, 0.1565, 0.25], ["F", "8d", 0.2297, 0.1151, 0.5822]], "relaxed_in": "r²SCAN", "starting_structure": "a calculated one from the Materials Cloud three-dimensional crystals database, as copied in the data set Massive Atomic Diversity"}, "ground_state": {"method": "r²SCAN", "program": "our DFT code", "energy_above_hull_meV_per_atom": 7, "magnetic_order": "none"}, "notes_on_the_results": {"notes": ["Aligned by the mean electrostatic potential, HSE06's valence-band top lies 1.11 eV below r²SCAN's, and its conduction-band bottom 0.31 eV above r²SCAN's, whose gap is 8.25 eV with the supercell's settings. Unless it is said below, a deep level stays put while those edges move, so its depth changes by that edge's shift.", "The formation energies and levels are from single points in our DFT code with r²SCAN, at the same k-point, on the structures that VASP relaxed: the perfect cell's and the defect's at charges of 0, −1 and −2, and also as the trapped hole distorts it. The elements' energies are our DFT code's too, as the chemical potentials are. The structures, the spins, the orbitals that decide which states count and the relaxation that follows a capture are VASP's. So are r²SCAN's own gap and band edges above, and the energy by which the perfect crystal traps a carrier, which therefore compares only roughly with the energies here.", "At the level (+1/0) the hole is localised on a single Zn (one with 6 F neighbours). Its energy is taken from the orbital that it empties, in the distorted cell with that orbital filled, since r²SCAN would spread it out, and moves with the valence-band top from r²SCAN to HSE06. The level (0/−2) takes more than one electron at once, but there the charge −1 lies 0.06 eV higher, so near that a negative U isn't shown.", "At a charge of 0, it has 6 F at 1.99 to 2.07 Å, where Mg had 6 F at 1.96 to 2.02 Å. At a charge of −2, it has 6 F at 2.38 to 2.55 Å and 2 Mg at 2.87 Å, where Mg had 6 F at 1.96 to 2.02 Å and 2 Mg at 3.06 Å, and lies 0.4 Å off the site, and 2 F atoms have moved 0.9 Å away from the defect's site. At a charge of +1 the defect has the localised hole. 63% of its orbital is on one Zn, with 35% in all on four F nearby. The Zn's 6 bonds to F, of 1.99 to 2.07 Å, shorten by between 0.01 and 0.18 Å.", "At a charge of +1 the defect can capture an electron from the conduction-band bottom, which frees 7.35 eV. The atoms then move, by 2.0 amu^½ Å in mass-weighted distance, and give 1.88 eV to phonons, so the emission peaks at 5.47 eV. Of that relaxation, 0.64 eV is the correction for the cell's size, mostly for the ions' polarisation beyond it. The motion and its forces are only those within the cell. By the forces that set off that motion, the phonons' mean energy is 66 meV, and so the Huang–Rhys factor is 28. That makes the band 0.83 eV wide at half its height in the cold, and 0.90 eV at 300 K. The two states' parabolas cross 4.0 eV up, which is the classical barrier to capture without light. Any error in HSE06's gap passes into these energies. Stiff modes rule the phonons' mean energy, so the Huang–Rhys factor is a lower bound. In our tests in GaN, this method's emission peaks were 0.15 to 0.9 eV too low.", "That near the conduction-band bottom, and at so high a charge, (0/−2) may not lie in the gap at all, given the error of the correction for the cell's size.", "By this method a hole also traps itself in the perfect crystal, by 1.80 eV, so no more than the rest of its depth binds it to the defect.", "F₂ is taken as no richer than at 1000 K and 1 bar, and all else is at 0 K. With the Fermi level less than 2.28 eV above the valence-band top, or less than 0.19 eV below the conduction-band bottom, its energy is below zero, so it would form until it had pushed the Fermi level back.", "The level (0/−2) lies inside r²SCAN's own conduction band, and would leave the gap if it moved with that edge to HSE06's. An electron that might trap itself beside it wasn't sought. Only the nearest neighbours are listed, so longer bonds may be left out. HSE06 often makes so wide a gap too narrow, by a few tenths of an eV or, in the widest, by over 2 eV, so levels may lie further from one edge or both than is given, and one just inside the true gap may be missed. The edges' error also passes into the formation energies of charged states, and of those with a shallow or localised carrier.", "The remaining notes are on the crystal's structure and ground state.", "The crystal lies 7 meV per atom above another structure of this formula, one from the Materials Project in space group P4_2/mnm."]}, "run_times": {"this_property": ["Our DFT code, r²SCAN single point, 6 runs: from 3 s (12 atoms, 72 k-points) to 45 s (96 atoms, 1 k-point, spin-polarised, charged cell) on 4 vCPUs, summing to 2.5 min.", "Our DFT code, HSE06 single point with band energies (12 atoms, 54 k-points, bands at 1 k-point): 17 s on 16 vCPUs (AMD EPYC).", "Our DFT code, r²SCAN single point with band energies, 2 runs (12 atoms, 192 k-points): 8 s (bands at 18 k-points) and 9 s (bands at 4 k-points) on 4 vCPUs.", "Our DFT code, r²SCAN DFPT Γ-point phonons, permittivity and Born charges with their ground state (12 atoms, 72 k-points, further k-points of its own for the field's response): 13 s on 16 vCPUs (AMD EPYC).", "pydefect, finite-size charge corrections, 22 runs: 2 to 4 s each on 4 vCPUs, summing to 64 s.", "Its runs, timed or not, include those on the perfect crystal, and any on an element, but not those behind its hull of competing phases."]}}